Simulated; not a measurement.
{"property": "migration barrier of a dopant or an impurity", "host": "SiO2", "host_structure": "α-quartz", "guest": "S", "defect": "interstitial S", "charge": -2, "unpaired_electrons": 0, "choice_of_charge": "A rough first look in r²SCAN tried the charges +2, 0 and −2. This one was taken as the lowest of those over part of the gap. It needn't be the stable one at a given Fermi level.", "definition": "The highest point of the lowest path that was found on which the guest can travel without end in at least one direction, counted from the defect's lowest form (a form is a relaxed local minimum), at a fixed charge and spin. As for diffusion in equilibrium, the path needn't pass through that form, though a guest that starts there has to get out of it first. The guest may take a host atom's site while that atom stays beside it (within 3.3 Å for the lowest form, unless the path has a lower one, and about 4.7 Å on the way, or 0.3 Å more in the larger cell). It leaves out the energy to form the defect, and any trapping at others.", "method": "Plane-wave PAW DFT in our DFT code, on the host's r²SCAN lattice, with the supercell fixed and all atoms free. Forms were relaxed from many starts and joined by climbing-image elastic bands, in r²SCAN at 420 eV, in 72 sites with one mean-value k-point. The search then went on from its low forms and hops in 243 sites with the Γ point. In all it took 156 relaxations and 107 bands in r²SCAN. r²SCAN's barrier is from single points on the deciding structures, at 520 eV with one mean-value k-point. HSE06's adds to each of those the change from r²SCAN to HSE06 in the 72-site cell, where both relaxed the forms and the bands. HSE06 had no search of its own. The barrier has no spin polarisation. Single points at 420 eV, with the searches' k-points, then tested the lowest form and the highest saddle against r²SCAN's triplet and, if that lay under 2.5 eV above, against a start with opposite spins. Warnings about magnetism can come from those. A charged cell has a uniform background, and no correction, which would nearly cancel in a barrier. There is no zero-point, thermal, spin–orbit or added dispersion term.", "known_errors": "Against measured barriers of interstitials, r²SCAN missed 13 in covalent semiconductors, mostly silicon, by 0.11 eV on average (at worst 0.75 too low); 5 of H, Li and He in TiO₂, SnO₂ and In₂O₃ by 0.42 eV on average (at worst 1.15 too low); and 10 loosely measured ones, most in nitrides, by 0.43 eV on average (at worst 1.15 too low). HSE06 did about as well. None was of a halogen or in HfO₂, ZrO₂ or Al₂O₃, and a measured barrier can include trapping or be along a harder direction. The search can miss a lower form or path. A second one, with other random starts and twice the effort, moved 3 of 97 barriers by over 0.1 eV. VASP, on the same structures, came within 0.02 eV of 18 r²SCAN barriers of closed-shell defects in hosts with a gap, on average, and 0.11 at worst.", "migration_barrier_eV": {"r2SCAN": 0.46, "HSE06": 0.48}, "r2SCAN_barrier_is_for_travel": "along [0 0 1]", "directions": {"about": "These are r²SCAN's as relaxed, and those by extent count from form A. Directions and planes are in the conventional cell, and stand for their equivalents, which together may span more dimensions than one path does. All but the lowest had a lighter search, and so are upper bounds.", "r2SCAN_barriers_by_extent_of_travel_eV": {"along [0 0 1]": 0.46, "in all three dimensions": 0.57}}, "path": {"about": "Structures and energies here are r²SCAN's as relaxed, before the final single points, and energies count from form A. A letter stands for all of a form's copies by symmetry, and a hop may be taken either way. Up to five of the lowest forms are listed, with those on the path. Other atoms than those named may lie well off their sites.", "forms": {"A": {"r2SCAN_energy_eV": 0.0, "is": "S between the sites, with a displaced O atom 2.6 Å from it. Nearest to the guest are 2 Si at 2.12 to 2.25 Å and 1 O at 2.59 Å."}, "B": {"r2SCAN_energy_eV": 0.09, "is": "S 0.7 Å from a site of O, with a displaced O atom 2.8 Å from it. Nearest to the guest are 2 Si at 2.05 to 2.20 Å."}, "C": {"r2SCAN_energy_eV": 0.26, "is": "S between the sites. Nearest to the guest are 2 Si at 2.13 to 2.26 Å and 1 O at 2.59 Å."}, "D": {"r2SCAN_energy_eV": 0.28, "is": "S between the sites, with a displaced O atom 2.7 Å from it. Nearest to the guest are 1 Si at 2.02 Å and 1 Si at 2.33 Å."}, "E": {"r2SCAN_energy_eV": 0.38, "is": "S 0.5 Å from a site of O, with a displaced O atom 2.9 Å from it. Nearest to the guest are 2 Si at 2.03 to 2.20 Å."}}, "hops": [{"hop": 1, "between": ["A", "A"], "largest_moves": "S by 2.0 Å, O by 1.2 Å and O by 1.2 Å", "r2SCAN_energies_along_it_eV": [0.0, 0.07, 0.37, 0.46, 0.38, 0.07, 0.0], "is_the_highest": true}, {"hop": 2, "between": ["A", "A"], "largest_moves": "S by 2.7 Å, O by 1.6 Å and O by 1.6 Å", "r2SCAN_energies_along_it_eV": [0.0, 0.11, 0.38, 0.4, 0.4, 0.4, 0.4, 0.4, 0.38, 0.09, 0.0]}], "a_sequence_of_hops_that_repeats": [1, 2], "at_the_highest_saddle": "Nearest to the guest are 1 Si at 2.08 Å.", "in_HSE06": "Its value is from another path than this one, which comes close in r²SCAN."}, "r2SCAN_as_relaxed_by_sites_in_the_supercell_eV": {"72": 0.43, "243": 0.46, "72, for the larger cell's form and saddle": 0.39}, "structures": {"about": "The cells are the host's r²SCAN ones. The atoms are those within 4.5 Å of the guest, in Å from it, as r²SCAN relaxed them. The saddle needn't lie beside the lowest form.", "space_group": "P3_221 (154)", "conventional_cell_ang": [[4.921, 0.0, 0.0], [-2.46, 4.262, 0.0], [0.0, 0.0, 5.416]], "supercell_ang": [[-7.381, 12.785, 0.0], [-7.381, -12.785, 0.0], [0.0, 8.523, 16.249]], "lowest_form": ["S 0.00 0.00 0.00", "Si 1.97 0.71 0.29", "Si 1.10 -1.42 -1.36", "O 2.41 -0.65 -0.70", "O 1.33 2.15 1.08", "O 0.03 -1.01 -2.64", "O -2.32 0.29 1.72", "Si -1.57 -1.07 2.21", "O -2.34 1.63 -0.72", "O -1.51 -2.27 1.12", "O 0.51 -2.84 -0.70", "O -0.19 -0.80 3.00", "O 2.85 0.26 1.64", "Si -3.15 0.92 0.47", "O -0.15 2.65 -2.00", "Si -0.48 -3.33 0.46", "O 2.94 1.65 -0.69", "O -2.52 -1.56 -1.98", "Si -1.59 2.92 -1.33", "Si -1.46 -1.12 -3.13", "O 2.18 -2.15 -2.50", "Si 1.02 3.15 2.23", "O -4.03 -0.25 -0.20", "Si 3.33 -1.10 2.30", "O -0.07 2.61 3.33", "O -1.45 4.01 -0.15", "O -2.00 0.27 -3.78", "O 0.39 -3.96 1.68", "O 3.43 -2.36 1.29", "Si 0.85 -1.33 4.09", "Si -3.99 -1.38 -1.36", "O 2.32 -1.57 3.49"], "highest_saddle": ["S 0.00 0.00 0.00", "Si 2.07 0.00 0.00", "O 2.13 1.49 0.95", "O 2.13 -1.49 -0.96", "O -2.39 -0.65 1.27", "O -2.39 0.65 -1.27", "Si -1.47 -1.90 1.75", "Si -1.47 1.90 -1.75", "O -0.09 -1.68 2.55", "O -0.09 1.68 -2.56", "Si -3.15 0.00 0.00", "Si 1.23 2.36 1.90", "Si 1.23 -2.36 -1.90", "O 0.06 1.72 2.85", "O 3.04 -0.70 1.17", "O 3.04 0.70 -1.18", "O 0.06 -1.72 -2.86", "O -1.34 -3.04 0.61", "O -1.35 3.04 -0.61", "O 0.57 3.66 1.17", "O 0.57 -3.66 -1.17", "Si -0.40 4.18 0.00", "Si -0.40 -4.18 -0.01", "O -2.47 2.44 2.39", "O -2.47 -2.44 -2.39", "Si -1.38 1.96 3.50", "Si -1.38 -1.96 -3.50", "O -4.07 1.18 0.64", "O -4.07 -1.18 -0.64", "Si 0.96 -2.24 3.62", "Si 0.96 2.24 -3.62", "Si 3.45 -2.06 1.83", "Si 3.45 2.06 -1.83"]}, "warnings_in_any_run_including_those_set_aside": {"cutoff_below_recommended": "The cutoff of 420 eV is below the recommended 500 eV.", "neb_end_point": "The last end point is at least 0.010 eV higher than another geometry on the same side of the energy maximum, so the barrier from this end point is underestimated.", "barrier_in_doubt": "The path is highest at an end point, so it has no barrier, to the accuracy of force_tolerance."}, "run_times": ["a first look at one charge, with several r²SCAN relaxations side by side, in our DFT code (73 atoms): 296 s on 16 vCPUs (AMD EPYC).", "a stretch of the search, which is many r²SCAN relaxations and elastic bands, in our DFT code, 3 runs (73 to 244 atoms): 2,154 to 6,403 s each on 16 vCPUs (AMD EPYC).", "r²SCAN single point, in our DFT code, 2 runs (73 atoms): 11 to 15 s each on 16 vCPUs (AMD EPYC).", "r²SCAN single point, at the higher cutoff and on the finer mesh, in our DFT code, 7 runs (244 atoms): 39 to 62 s each on 16 vCPUs (AMD EPYC).", "relaxations in r²SCAN and then in HSE06, in our DFT code, 2 runs (73 atoms): 50 to 60 s each on 16 vCPUs (AMD EPYC).", "elastic bands in r²SCAN and then in HSE06, with their ends' relaxations, in our DFT code, 5 runs (73 atoms): 160 to 319 s each on 16 vCPUs (AMD EPYC).", "HSE06 single point, in our DFT code (73 atoms): 33 s on 16 vCPUs (AMD EPYC).", "r²SCAN single points that test a closed shell against spin-polarised states, in our DFT code, 3 runs (73 to 244 atoms): 37 to 128 s each on 16 vCPUs (AMD EPYC)."]}